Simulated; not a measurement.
{"formula": "In4AsP3", "space_group": "P-43m", "property": "phonon-limited carrier mobility", "of": {"carriers": "holes"}, "method": {"name": "Iterated Boltzmann equation with all phonons and electron–phonon matrix elements in PBEsol at the structure given, dipoles and quadrupoles included, on bands that our own script fitted to HSE06's, with spin–orbit coupling in the bands but not in the permittivities", "program": "ABINIT 10.8.3, and our DFT code for HSE06's bands", "known_error": "It leaves out defects, dopants and two-phonon scattering, and in our tests on ten mobilities it gave 0.7 to 3.2 times the measured value, and typically 1.7 times."}, "notes": ["The mobility is the ordered model's. Order can split the bands' edges, and scattering by disorder is left out, so the disordered alloy's may be several times lower."], "caution": "The crystal's structure or ground state is in some doubt; see the notes after the results.", "structure": {"cell": {"a": 5.934}, "sites": [["In", "4e", 0.2539, 0.2539, 0.2539], ["As", "1a", 0, 0, 0], ["P", "3c", 0, 0.5, 0.5]], "relaxed_in": "r²SCAN+rVV10", "starting_structure": "an ordered model of a disordered alloy, made by putting other elements into a structure from the Materials Project or the Crystallography Open Database and relaxing it with the learned potential PET-OMat"}, "values": {"drift_mobility_300K_cm2_per_V_s": 250, "weighted_mobility_300K_cm2_per_V_s": 170, "diffusion_coefficient_300K_cm2_per_s": 6.5, "momentum_relaxation_time_300K_fs": 73, "acoustic_branches_share_of_resistance_to_nearest_5_percent": 20, "conductivity_mass_300K_in_electron_masses": 0.51, "density_of_states_mass_of_all_valleys_300K_in_electron_masses": 0.78, "effective_density_of_states_300K_1e19_per_cm3": 1.7, "modelled_seebeck_coefficient_at_1e18_per_cm3_300K_microvolt_per_K": 420, "modelled_highest_power_factor_300K_microwatt_per_cm_K2": 21, "electronic_permittivity": 10.1, "static_permittivity": 13.0, "highest_phonon_energy_meV": 41}, "ground_state": {"method": "r²SCAN+rVV10", "program": "our DFT code", "energy_above_hull_meV_per_atom": 4, "magnetic_order": "none"}, "notes_on_the_results": {"notes": ["The holes lie in one valley at Γ. The band nearest the gap holds 94% of the holes, and the next bands hold the rest.", "The permittivities are PBEsol's, with its gap widened by 0.84 eV, as much as HSE06 widens it between PBEsol's edges. 1/ε∞ − 1/ε₀, together with the polar phonons' energy, sets how strongly those of long wavelength scatter. At shorter wavelengths the scattering keeps more of PBEsol's own screening.", "The Seebeck coefficient and the power factor are from a model with these carriers alone, in which the conductivity is a power of the energy, fitted to the Boltzmann equation's solution. The power factor is the highest within the doping that the model covers, at about 2 × 10¹⁹ per cm³. The model leaves out scattering by dopants, screening by their carriers, and phonon drag. In our tests on 19 samples of seven crystals, within the doping that it covers, the model gave 0.3 to 1.4 times the measured Seebeck coefficients, and typically 0.8 times. It gave 1.2 to 6 times four measured power factors. With a third as many wavevectors the power factor is 16% higher. On that mesh the mobility changes the other way, so the difference comes from the model's fitted exponent or the density-of-states mass.", "With PBEsol's own bands (conductivity mass 0.57 mₑ) and electronic permittivity (12.7), the mobility would be about 1.1 times as high. With a third as many wavevectors for the carriers, the mobility is 12% lower, so a finer mesh would probably raise it further.", "The remaining notes are on the crystal's structure and ground state.", "At its size, the gap in r²SCAN+rVV10 is typically 20 to 40% too narrow, by our tests, and can be under half the real one."]}, "run_times": {"this_property": ["ABINIT, PBEsol search for band valleys with its ground state (8 atoms, bands with spin–orbit coupling): 12 min on 32 vCPUs (Intel Xeon).", "ABINIT, PBEsol DFPT electron–phonon coupling with its ground state and iterative Boltzmann mobilities (8 atoms, 3×3×3 q-mesh, k-meshes up to 40×40×40 near the band edge, bands with spin–orbit coupling): 98 min on 60 vCPUs (AMD EPYC)."]}}